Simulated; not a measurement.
{"formula": "Y4BeI5", "space_group": "C2/m", "property": "optical response and colour of a metal", "method": {"name": "r²SCAN+rVV10", "program": "dft", "known_error": "In our tests on 21 metals, its reflectance near 633 nm missed the measured one by 4 percentage points in the median, but by 19 to 28 in copper, TiN and AuAl₂, and in an earlier test by 38 in VN."}, "notes": ["The spectrum is that of independent particles, without local fields or spin–orbit coupling. The free electrons' damping isn't calculated, but taken as 0.1 eV. The transitions between bands are smeared by 0.1 eV, and their lifetimes, which would smooth peaks and dips, are left out.", "A reflectance is a flat surface's at normal incidence, and the colour is that of its mirror reflection in daylight. They and ε are means over polarisations. The film is free-standing and has that mean ε, and the sunlight is AM1.5G. The sphere is far smaller than the wavelength, and a value for a range is a mean over photon energy.", "The lowest plasmon is taken as the first energy at which ε₁ rises through zero with an ε₂ under 2, or under 5 if that zero is sharp. The strongest peak of energy loss can lie far higher."], "structure": {"cell": {"a": 18.868, "b": 4.05, "c": 8.711, "beta": 103.02}, "sites": [["Y", "4i", 0.1438, 0, 0.0752], ["Y", "4i", 0.5, 0, 0.2111], ["Be", "2a", 0, 0, 0], ["I", "2c", 0, 0, 0.5], ["I", "4i", 0.3255, 0, 0.1759], ["I", "4i", 0.3312, 0, 0.6512]], "relaxed_in": "r²SCAN+rVV10", "starting_structure": "a calculated one from the Alexandria database"}, "values": {"unscreened_plasma_energy_of_free_electrons_eV": 1.46, "least_unscreened_plasma_energy_over_polarisations_eV": 0.9, "polarisation_of_plasmon_and_onset": "in the direction in which the crystal conducts best", "lowest_plasmon_eV": 1.44, "interband_onset_eV": null, "width_of_clear_window_above_plasmon_eV": 0.0, "reflectance_percent": {"450 nm": 22, "550 nm": 21, "633 nm": 23, "650 nm": 23}, "permittivity_at_633_nm": {"ε1": 5.3, "ε2": 4.8}, "interband_ε2": {"0.5 eV": 11, "0.75 eV": 12, "1 eV": 5.5, "1.25 eV": 3.6, "1.5 eV": 2.8, "2 eV": 4.7, "3 eV": 3.7, "5 eV": 3.1}, "colour_CIELAB": {"L*": 54, "a*": 2, "b*": 0, "C*": 2}, "sunlight_absorbed_by_an_opaque_piece_percent": 73, "daylight_through_a_10_nm_film_percent": 64, "width_of_hyperbolic_range_eV": 0.29, "absorption_of_a_small_sphere_in_water_um2_per_um3": {"400 to 700 nm": 12, "700 to 1350 nm": 9.7}, "mean_interband_ε2_from_800_to_2500_nm": 6.7}, "ground_state": {"method": "r²SCAN+rVV10", "program": "dft", "energy_above_hull_meV_per_atom": 0, "magnetic_order": "none"}, "notes_on_the_results": {"notes": ["The free electrons' plasma energy is 1.46 eV (2.1 along b, 1.0 at 34° from c and 0.9 at 47° from a). The plasmon is given for light polarised in the direction in which the crystal conducts best. With the transitions between bands, the lowest plasmon lies at 1.44 eV, where that polarisation's ε₁ rises through zero and ε₂, with the free electrons' part, is 1.9.", "Up to 8 eV, the mean ε₂ of the transitions between bands has local peaks of 4.7 at 2.0 eV, 4.7 at 3.8 eV and 8.0 at 6.3 eV. For light polarised in the direction in which the crystal conducts best, the ε₂ of the transitions between bands is already over 1 at 0.3 eV, the lowest energy that is looked at, so no onset is given. It is over 1 at the plasmon, so no clear window, in which it would stay under 1, opens there.", "At 633 nm, by axis, ε is 3.9 + 1.8i along b, 4.2 + 5.4i perpendicular to the bc plane and 7.9 + 7.1i along c. Depending on the polarisation, the reflectance runs from 13 to 31%, a contrast of 18 points.", "Between 0.5 and 5 eV, a small sphere of it in water absorbs with its most prominent peak at 1.24 eV, where its cross-section for each volume is 18 μm² per μm³ and ε is −2.7 + 2.9i for the polarisation that absorbs most. By 5 eV that cross-section has risen further, to 21. The sphere's plasmon needs ε₁ near −3.5 and a small ε₂.", "From 0.91 eV to 1.20 eV the crystal is hyperbolic: ε₁ is negative for one polarisation and positive for another, and in both larger in size than ε₂. The loss matters least at 1.04 eV, where ε is −7.5 + 5.4i along b and 8.5 + 2.5i at 3° from c. Its lower end is set by the negative ε₁, and just beyond it ε is −13 + 13i along b. Its upper end is set by the negative ε₁, and just beyond it ε is −3.2 + 3.2i along b."]}, "run_times": {"this_property": ["r²SCAN+rVV10 single point with independent-particle optics (10 atoms, 192 k-points, 96-point k-mesh for the optics, 174 bands, k·p interpolation between the k-points): 58 s on 16 vCPUs (Intel Xeon)."]}}